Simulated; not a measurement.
{"formula": "LaRuSn3", "space_group": "Pm-3n", "property": "vacancy", "of": {"defect": "La vacancy", "site": ["La", "2a", 0, 0, 0], "charge": 0}, "method": {"name": "r²SCAN supercell, relaxed in a fixed cell", "program": "dft", "known_error": "In 25 pure metals the vacancy's energy was 0.3 eV from the measured one on average and up to 1.1 eV off; no alloy or metallic compound was checked, and of magnetic compounds only two oxides, whose O vacancies were 0.3 and 0.9 eV too high."}, "notes": ["It is in a supercell of 80 atoms that repeats every 13.9 Å.", "In the compound the chemical potential of La is at most its element's, and wherever it is lower, the vacancy costs less by as much.", "An element's sites are numbered in the order in which the structure lists them.", "The values leave out spin–orbit coupling."], "structure": {"cell": {"a": 9.822}, "sites": [["La", "2a", 0, 0, 0], ["La", "6c", 0.25, 0, 0.5], ["Ru", "8e", 0.25, 0.25, 0.25], ["Sn", "24k", 0, 0.1582, 0.3162]], "relaxed_in": "r²SCAN", "starting_structure": "a measured one from the Crystallography Open Database"}, "values": {"formation_energy_with_its_atom_put_in_its_element_eV": 1.59, "the_same_with_no_atom_moved_eV": 1.93, "element_as": "double hcp La (space group P6_3/mmc)", "change_of_net_moment_muB": 0.0}, "ground_state": {"method": "r²SCAN", "program": "dft", "energy_above_hull_meV_per_atom": 0, "magnetic_order": "none"}, "notes_on_the_results": {"notes": ["Of the sites that DFT relaxed, the cheapest is La1.", "Relaxing moves the nearest atoms: 12 Sn by 0.12 Å inwards.", "A learned potential (PET-OMat) gave DFT its first guess, and found no other low minimum by pushing the atoms around this vacancy. A further site was relaxed only with that potential, which puts La2 higher, though it can misrank them."]}, "run_times": {"this_property": ["The learned potential PET-OMat, relaxations of a supercell with a vacancy (79 atoms, 2 defect positions): 30 s on 16 vCPUs (Intel Xeon).", "r²SCAN relaxation in a fixed cell, 2 runs (2×2×2 k-mesh, 4 steps): 23 s (80 atoms) and 28 s (79 atoms) on 16 vCPUs (AMD EPYC).", "r²SCAN single point, 5 runs: from 20 s (79 atoms, 2×2×2 k-mesh) to 2.0 min (79 atoms, 5×5×5 k-mesh) on 16 vCPUs (AMD EPYC), summing to 4.3 min.", "r²SCAN single point (40 atoms, 16 k-points): 23 s on 4 vCPUs (AMD EPYC).", "Together these used 91 vCPU-minutes.", "Its runs, timed or not, include those on the perfect crystal, but not any shared ones behind its element's energy."]}}